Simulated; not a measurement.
{"material": "amorphous Al₀.₆Nd₀.₄O₁.₅ on Si", "family": "amorphous insulators on silicon, germanium and other cubic channels", "design": {"channel": "Si", "host": "Al", "guest": "Nd", "share": 0.4, "nitrogen": 0}, "what": "one periodic stack of amorphous Al₀.₆Nd₀.₄O₁.₅ and Si(001), with two interfaces", "formula": "Al29Nd19O88Si88", "method": "A stack is periodic, with two abrupt interfaces on Si(001), and has no native oxide, interlayer, hydrogen or fixed charge. The insulator has just enough extra anions to take the electrons of the faces' cut bonds. The insulator was melted and quenched between the faces by the learned potential PET-MAD, with every mass set to 25 u, under restraints that keep the channel whole, its back bonds free of anions, the anions apart and the film unpolarised. Then r²SCAN relaxed it for up to about eight steps at one k-point, with the channel's inner planes held, and lined up the two sides by the potentials at their atoms. The insulator's edges are medians over 6 cells of the glass alone, which PET-MAD quenched and r²SCAN relaxed. They are from PBE0 with 1/ε∞ of exact exchange, in one snapshot of PET-MAD's zero-point and 300 K vibrations. The channel's edges are HSE06's at r²SCAN's lattice, with the valence edge raised as spin–orbit coupling raises r²SCAN's. The code is our DFT code, but for the channel's lattice and spin–orbit shift and the glass's ε∞, which are VASP's.", "check_against_measurements": {"summary": "This method failed its check, against internal photoemission from one group on 12 channels and photoemission from seven groups on silicon. Between channels, a change in the insulator's conduction edge over the channel's valence edge was 0.68 eV off (root mean square), where 0.5 was allowed and predicting no change gives 0.70. A change of insulator was 0.69 eV off for electrons, against 0.64, and 0.87 for holes, against 0.92. Without silica, both were about twice as far off as predicting no change. Against internal photoemission, the conduction edges of insulators other than silica lay 0.5 eV too low on silicon, on average, and 0.5 eV too high on germanium. Barriers for holes were 0.7 eV too high on average, and Al₂O₃'s and HfO₂'s on silicon 0.9 to 2.3 eV too high. Nine of the alloy channels weren't compared, SiGe among them. The channel's gap, which the barrier for electrons subtracts, is unchecked, as are the density, the permittivity and the bonds.", "properties": {}}, "known_limit": "Where our DFT code holds a lanthanide's 4f shell in the core, it uses pslibrary's PAW files with an added f projector. That projector was set by agreement with VASP, so a repeat in VASP isn't wholly independent.", "caveats": ["The potential feels no long-range field, and it sets where the ions near the interface end up, and so the interface's dipole. Melting eight pairs again in r²SCAN moved their mean barriers by up to 0.7 eV, and the standard errors leave that out.", "A stack has a gap if r²SCAN gives it over 0.3 eV at its one k-point. The others are averaged in, and the mean is unsound if they are the majority.", "The learned potential treated Nd as La. DFT has Nd with its 4f shell in the core, so the edges leave out any 4f levels.", "By our own rule, a cell is partly crystallised if its cations' strongest Bragg peak is over half a perfect crystal's. Glassy ones have 0.15 to 0.4 of it, and some lie between.", "The hybrid's gaps of these glasses can miss those of real films by about 2 eV either way. Silica's is 9.9 eV against a measured 8.9 (Afanas'ev and Stesmans, 2000)."], "why_null": "On silicon, melts by this potential put the conduction edges of Al₂O₃, AlN and ZrO₂ 0.9 to 1.7 eV below those from internal photoemission, so such melts' barriers are left null where the cations are mostly Al or mostly Zr.", "against_photoemission": "This very pair wasn't compared. In the check's Al₂O₃ on Si, the insulator's conduction edge over the channel's valence edge is 1.37 eV below the median of 4 series of measurements (whose values span 0.6 eV), and the barrier for holes is 1.87 eV above the median of 6 series of measurements (whose values span 1.0 eV). This design may miss by another amount.", "this_stack": {"electron_barrier_ev": null, "hole_barrier_ev": null, "r2scan_gap_at_one_k_point_ev": 1.226}, "mean_of_all_stacks": {"electron_barrier_ev": null, "hole_barrier_ev": null, "percent_with_a_gap": 100.0}, "partly_crystallised": false, "strongest_bragg_peak_of_the_cations": 0.204, "mean_atom_of_the_channel_faces": {"bonds_to_insulator_anions": 2.0, "bonds_to_insulator_cations": 0.0, "bonds_along_the_face": 0.0, "share_with_under_four_bonds": 0.0}, "largest_force_left_ev_angstrom": 0.109, "quench_ps": 13.8, "structure_from_learned_potential": {"lattice_angstrom": [[10.88, 0.0, 0.0], [0.0, 10.88, 0.0], [0.0, 0.0, 32.144]], "sites_fractional": [["Si", 0.9752, 0.9806, 0.4218], ["Si", 0.2706, 0.2679, 0.4209], ["Si", 0.0273, 0.5303, 0.4197], ["Si", 0.2259, 0.7445, 0.4247], ["Si", 0.5294, 0.0186, 0.4227], ["Si", 0.7339, 0.2277, 0.416], ["Si", 0.4758, 0.4769, 0.4267], ["Si", 0.7801, 0.7606, 0.4257], ["Si", 0.1309, 0.3799, 0.3802], ["Si", 0.3799, 0.1228, 0.3812], ["Si", 0.1228, 0.8791, 0.3799], ["Si", 0.374, 0.6283, 0.3853], ["Si", 0.6218, 0.3798, 0.3813], ["Si", 0.8758, 0.1199, 0.3773], ["Si", 0.6324, 0.869, 0.3835], ["Si", 0.8791, 0.6274, 0.379], ["Si", 0.0029, 0.2527, 0.3388], ["Si", 0.2517, 0.0018, 0.3389], ["Si", 0.0012, 0.7531, 0.3371], ["Si", 0.2545, 0.5055, 0.3386], ["Si", 0.5009, 0.2509, 0.3383], ["Si", 0.748, 0.9948, 0.3375], ["Si", 0.5005, 0.7493, 0.341], ["Si", 0.7501, 0.5009, 0.339], ["Si", 0.125, 0.125, 0.2962], ["Si", 0.375, 0.375, 0.2962], ["Si", 0.125, 0.625, 0.2962], ["Si", 0.375, 0.875, 0.2962], ["Si", 0.625, 0.125, 0.2962], ["Si", 0.875, 0.375, 0.2962], ["Si", 0.625, 0.625, 0.2962], ["Si", 0.875, 0.875, 0.2962], ["Si", 0.0, 0.0, 0.2538], ["Si", 0.25, 0.25, 0.2538], ["Si", 0.0, 0.5, 0.2538], ["Si", 0.25, 0.75, 0.2538], ["Si", 0.5, 0.0, 0.2538], ["Si", 0.75, 0.25, 0.2538], ["Si", 0.5, 0.5, 0.2538], ["Si", 0.75, 0.75, 0.2538], ["Si", 0.125, 0.375, 0.2115], ["Si", 0.375, 0.125, 0.2115], ["Si", 0.125, 0.875, 0.2115], ["Si", 0.375, 0.625, 0.2115], ["Si", 0.625, 0.375, 0.2115], ["Si", 0.875, 0.125, 0.2115], ["Si", 0.625, 0.875, 0.2115], ["Si", 0.875, 0.625, 0.2115], ["Si", 0.0, 0.25, 0.1692], ["Si", 0.25, 0.0, 0.1692], ["Si", 0.0, 0.75, 0.1692], ["Si", 0.25, 0.5, 0.1692], ["Si", 0.5, 0.25, 0.1692], ["Si", 0.75, 0.0, 0.1692], ["Si", 0.5, 0.75, 0.1692], ["Si", 0.75, 0.5, 0.1692], ["Si", 0.125, 0.125, 0.1269], ["Si", 0.375, 0.375, 0.1269], ["Si", 0.125, 0.625, 0.1269], ["Si", 0.375, 0.875, 0.1269], ["Si", 0.625, 0.125, 0.1269], ["Si", 0.875, 0.375, 0.1269], ["Si", 0.625, 0.625, 0.1269], ["Si", 0.875, 0.875, 0.1269], ["Si", 0.9966, 0.0053, 0.0833], ["Si", 0.2534, 0.2476, 0.0847], ["Si", 0.0079, 0.4968, 0.0837], ["Si", 0.2444, 0.7546, 0.0841], ["Si", 0.5047, 0.9931, 0.0879], ["Si", 0.7417, 0.2585, 0.0832], ["Si", 0.4935, 0.5105, 0.0824], ["Si", 0.751, 0.7452, 0.0839], ["Si", 0.1393, 0.3751, 0.0401], ["Si", 0.3859, 0.1175, 0.0472], ["Si", 0.1236, 0.8797, 0.0406], ["Si", 0.3643, 0.6378, 0.0386], ["Si", 0.6197, 0.3918, 0.039], ["Si", 0.8682, 0.1323, 0.0413], ["Si", 0.6217, 0.8735, 0.0432], ["Si", 0.882, 0.6217, 0.0418], ["Si", 0.9817, 0.2765, 0.0029], ["Si", 0.2681, 0.9935, 0.0025], ["Si", 0.9771, 0.7725, 0.9999], ["Si", 0.2516, 0.5084, 0.9927], ["Si", 0.5166, 0.232, 0.0043], ["Si", 0.7585, 0.9859, 0.0012], ["Si", 0.4733, 0.7836, 0.9974], ["Si", 0.7782, 0.4873, 0.9957], ["O", 0.0618, 0.1884, 0.5929], ["O", 0.6432, 0.2054, 0.9781], ["Al", 0.4525, 0.3963, 0.795], ["Nd", 0.0955, 0.3302, 0.6496], ["O", 0.378, 0.9932, 0.692], ["O", 0.9424, 0.3995, 0.5966], ["O", 0.4956, 0.969, 0.4683], ["O", 0.9613, 0.4809, 0.4612], ["Nd", 0.6454, 0.1935, 0.5188], ["O", 0.9824, 0.7372, 0.9505], ["O", 0.8254, 0.0635, 0.8202], ["Nd", 0.7461, 0.7861, 0.9314], ["O", 0.2303, 0.3149, 0.9132], ["O", 0.5264, 0.0959, 0.7578], ["O", 0.8999, 0.2075, 0.6695], ["O", 0.2071, 0.5363, 0.6597], ["O", 0.1459, 0.8809, 0.6671], ["O", 0.6004, 0.264, 0.6799], ["O", 0.405, 0.8594, 0.7641], ["Nd", 0.8755, 0.5946, 0.6031], ["Al", 0.5987, 0.2147, 0.7328], ["O", 0.029, 0.2232, 0.957], ["Al", 0.3478, 0.4831, 0.6379], ["O", 0.1766, 0.8117, 0.8907], ["Al", 0.803, 0.6039, 0.511], ["O", 0.9333, 0.6669, 0.5367], ["O", 0.5002, 0.9707, 0.8377], ["Nd", 0.1702, 0.527, 0.7431], ["O", 0.7531, 0.1699, 0.7332], ["O", 0.75, 0.7016, 0.4712], ["O", 0.1422, 0.5345, 0.9596], ["O", 0.7054, 0.9804, 0.9543], ["Nd", 0.3686, 0.9376, 0.5228], ["Nd", 0.4691, 0.7543, 0.6996], ["O", 0.258, 0.0647, 0.7687], ["O", 0.5293, 0.3642, 0.9088], ["O", 0.1605, 0.7094, 0.8079], ["O", 0.5782, 0.5955, 0.7408], ["O", 0.3687, 0.5527, 0.588], ["O", 0.6179, 0.7658, 0.7986], ["O", 0.225, 0.7142, 0.7171], ["O", 0.7456, 0.5539, 0.952], ["O", 0.7773, 0.2759, 0.9016], ["O", 0.8024, 0.1787, 0.559], ["Al", 0.1874, 0.7052, 0.6625], ["Al", 0.9482, 0.025, 0.8586], ["O", 0.0177, 0.0314, 0.4671], ["O", 0.5792, 0.3551, 0.7583], ["Al", 0.7443, 0.1783, 0.6754], ["O", 0.9159, 0.9018, 0.8897], ["O", 0.5573, 0.1199, 0.8982], ["Al", 0.9377, 0.2589, 0.5684], ["O", 0.0358, 0.9284, 0.585], ["Nd", 0.6695, 0.8534, 0.5576], ["Al", 0.0235, 0.784, 0.9001], ["Nd", 0.766, 0.8885, 0.7647], ["O", 0.0544, 0.0202, 0.8165], ["Al", 0.2437, 0.0097, 0.6626], ["Nd", 0.8669, 0.3978, 0.7551], ["O", 0.009, 0.4404, 0.7065], ["Al", 0.9995, 0.6667, 0.8119], ["O", 0.9989, 0.2563, 0.7853], ["Al", 0.3838, 0.3364, 0.9329], ["O", 0.2793, 0.0429, 0.6098], ["O", 0.9644, 0.6679, 0.8656], ["O", 0.9365, 0.7791, 0.7785], ["O", 0.2361, 0.7802, 0.5554], ["Al", 0.6321, 0.2387, 0.9251], ["Al", 0.5048, 0.4653, 0.7203], ["Nd", 0.205, 0.193, 0.8225], ["Al", 0.8923, 0.3629, 0.4874], ["O", 0.4102, 0.2231, 0.968], ["O", 0.9077, 0.9472, 0.6637], ["Al", 0.7472, 0.9125, 0.6575], ["O", 0.759, 0.8046, 0.6173], ["O", 0.2568, 0.0944, 0.8821], ["Nd", 0.5973, 0.1486, 0.8322], ["Al", 0.3493, 0.714, 0.5868], ["O", 0.674, 0.8503, 0.7013], ["Al", 0.4759, 0.8312, 0.8132], ["O", 0.3271, 0.3232, 0.6351], ["O", 0.9586, 0.0208, 0.7395], ["O", 0.007, 0.5209, 0.79], ["O", 0.468, 0.526, 0.6719], ["O", 0.8826, 0.8684, 0.4371], ["O", 0.1209, 0.6387, 0.4375], ["Al", 0.3938, 0.0155, 0.7463], ["Nd", 0.1393, 0.8807, 0.7604], ["O", 0.1745, 0.0519, 0.5287], ["Nd", 0.532, 0.5133, 0.5417], ["O", 0.5249, 0.5192, 0.4712], ["O", 0.7992, 0.2626, 0.4599], ["Al", 0.0966, 0.1498, 0.4933], ["O", 0.3727, 0.8939, 0.9832], ["O", 0.865, 0.8747, 0.9977], ["O", 0.6825, 0.0564, 0.6463], ["O", 0.2434, 0.5531, 0.8772], ["O", 0.5039, 0.5237, 0.8223], ["O", 0.4808, 0.7698, 0.5598], ["Nd", 0.8097, 0.5076, 0.8755], ["Al", 0.2374, 0.7034, 0.8564], ["Nd", 0.3984, 0.966, 0.9054], ["O", 0.3678, 0.4742, 0.9611], ["O", 0.5428, 0.035, 0.5563], ["O", 0.207, 0.2102, 0.4613], ["O", 0.0337, 0.704, 0.6356], ["O", 0.3918, 0.7543, 0.8523], ["O", 0.536, 0.3103, 0.5641], ["Al", 0.0161, 0.864, 0.634], ["O", 0.6657, 0.6634, 0.8796], ["Al", 0.6215, 0.603, 0.7947], ["O", 0.879, 0.3759, 0.9842], ["Nd", 0.4771, 0.1787, 0.6177], ["Nd", 0.4806, 0.5862, 0.8978], ["Al", 0.148, 0.4638, 0.9102], ["Nd", 0.0718, 0.8176, 0.5171], ["Al", 0.1384, 0.0552, 0.5821], ["O", 0.132, 0.1184, 0.6786], ["O", 0.4119, 0.2674, 0.8217], ["O", 0.3752, 0.3668, 0.4362], ["O", 0.7014, 0.6379, 0.5543], ["Al", 0.9791, 0.0777, 0.6886], ["O", 0.3338, 0.7478, 0.6396], ["O", 0.7583, 0.5251, 0.8047], ["O", 0.2143, 0.0529, 0.96], ["Al", 0.1589, 0.158, 0.9225], ["O", 0.0159, 0.1512, 0.886], ["O", 0.2511, 0.8173, 0.4679], ["O", 0.9984, 0.2676, 0.5144], ["Al", 0.9468, 0.1084, 0.7847], ["O", 0.3662, 0.4352, 0.7499], ["O", 0.5255, 0.7456, 0.9514], ["O", 0.0007, 0.4089, 0.8957], ["O", 0.629, 0.1306, 0.4344], ["Al", 0.935, 0.2704, 0.9134], ["O", 0.783, 0.4437, 0.5163]]}, "structure_after_r2scan": {"lattice_angstrom": [[10.88, 0.0, 0.0], [0.0, 10.88, 0.0], [0.0, 0.0, 32.144]], "sites_fractional": [["Si", 0.9767, 0.9784, 0.4226], ["Si", 0.2693, 0.2695, 0.4218], ["Si", 0.0264, 0.5312, 0.4204], ["Si", 0.2266, 0.742, 0.4251], ["Si", 0.5268, 0.0234, 0.4239], ["Si", 0.7332, 0.2341, 0.4183], ["Si", 0.4764, 0.4761, 0.4279], ["Si", 0.7812, 0.7622, 0.422], ["Si", 0.1309, 0.3813, 0.3809], ["Si", 0.378, 0.1244, 0.3819], ["Si", 0.1244, 0.8785, 0.3805], ["Si", 0.3751, 0.6274, 0.3862], ["Si", 0.6222, 0.3822, 0.3819], ["Si", 0.877, 0.1242, 0.3801], ["Si", 0.6295, 0.873, 0.384], ["Si", 0.8822, 0.6278, 0.3776], ["Si", 0.0033, 0.2534, 0.3392], ["Si", 0.2521, 0.0021, 0.3389], ["Si", 0.0037, 0.7544, 0.3365], ["Si", 0.255, 0.5056, 0.3389], ["Si", 0.5012, 0.2514, 0.3387], ["Si", 0.7495, 0.9979, 0.3385], ["Si", 0.5002, 0.7498, 0.341], ["Si", 0.7506, 0.5012, 0.3386], ["Si", 0.125, 0.125, 0.2962], ["Si", 0.375, 0.375, 0.2962], ["Si", 0.125, 0.625, 0.2962], ["Si", 0.375, 0.875, 0.2962], ["Si", 0.625, 0.125, 0.2962], ["Si", 0.875, 0.375, 0.2962], ["Si", 0.625, 0.625, 0.2962], ["Si", 0.875, 0.875, 0.2962], ["Si", 0.0, 0.0, 0.2538], ["Si", 0.25, 0.25, 0.2538], ["Si", 0.0, 0.5, 0.2538], ["Si", 0.25, 0.75, 0.2538], ["Si", 0.5, 0.0, 0.2538], ["Si", 0.75, 0.25, 0.2538], ["Si", 0.5, 0.5, 0.2538], ["Si", 0.75, 0.75, 0.2538], ["Si", 0.125, 0.375, 0.2115], ["Si", 0.375, 0.125, 0.2115], ["Si", 0.125, 0.875, 0.2115], ["Si", 0.375, 0.625, 0.2115], ["Si", 0.625, 0.375, 0.2115], ["Si", 0.875, 0.125, 0.2115], ["Si", 0.625, 0.875, 0.2115], ["Si", 0.875, 0.625, 0.2115], ["Si", 0.0, 0.25, 0.1692], ["Si", 0.25, 0.0, 0.1692], ["Si", 0.0, 0.75, 0.1692], ["Si", 0.25, 0.5, 0.1692], ["Si", 0.5, 0.25, 0.1692], ["Si", 0.75, 0.0, 0.1692], ["Si", 0.5, 0.75, 0.1692], ["Si", 0.75, 0.5, 0.1692], ["Si", 0.125, 0.125, 0.1269], ["Si", 0.375, 0.375, 0.1269], ["Si", 0.125, 0.625, 0.1269], ["Si", 0.375, 0.875, 0.1269], ["Si", 0.625, 0.125, 0.1269], ["Si", 0.875, 0.375, 0.1269], ["Si", 0.625, 0.625, 0.1269], ["Si", 0.875, 0.875, 0.1269], ["Si", 0.9972, 0.0026, 0.0833], ["Si", 0.2534, 0.2462, 0.0849], ["Si", 0.009, 0.4939, 0.0838], ["Si", 0.2456, 0.7531, 0.0839], ["Si", 0.5046, 0.9911, 0.0879], ["Si", 0.7429, 0.2556, 0.0835], ["Si", 0.4936, 0.5089, 0.0824], ["Si", 0.7506, 0.7446, 0.0839], ["Si", 0.1381, 0.37, 0.0393], ["Si", 0.3824, 0.1129, 0.0479], ["Si", 0.122, 0.8755, 0.04], ["Si", 0.3623, 0.6336, 0.0376], ["Si", 0.6196, 0.3873, 0.04], ["Si", 0.8653, 0.1255, 0.0413], ["Si", 0.6199, 0.8706, 0.0425], ["Si", 0.88, 0.6162, 0.0428], ["Si", 0.9787, 0.2683, 0.0032], ["Si", 0.2686, 0.9881, 0.0025], ["Si", 0.9728, 0.765, 0.0007], ["Si", 0.2457, 0.5039, 0.9915], ["Si", 0.5124, 0.2292, 0.0063], ["Si", 0.7563, 0.9801, 0.9997], ["Si", 0.4728, 0.7784, 0.9968], ["Si", 0.7771, 0.4807, 0.9971], ["O", 0.0575, 0.1694, 0.592], ["O", 0.632, 0.1934, 0.978], ["Al", 0.4394, 0.374, 0.7974], ["Nd", 0.0867, 0.3061, 0.6483], ["O", 0.3721, 0.9601, 0.6944], ["O", 0.9365, 0.3771, 0.5992], ["O", 0.4954, 0.9877, 0.4717], ["O", 0.9591, 0.474, 0.4606], ["Nd", 0.6344, 0.1723, 0.5169], ["O", 0.9746, 0.7263, 0.9513], ["O", 0.8099, 0.0372, 0.8197], ["Nd", 0.7437, 0.7716, 0.933], ["O", 0.2204, 0.2986, 0.9144], ["O", 0.5194, 0.0751, 0.7586], ["O", 0.8913, 0.1651, 0.665], ["O", 0.1983, 0.5155, 0.6599], ["O", 0.1482, 0.86, 0.6624], ["O", 0.5877, 0.2065, 0.6737], ["O", 0.4066, 0.8296, 0.765], ["Nd", 0.8807, 0.5792, 0.5934], ["Al", 0.589, 0.1903, 0.7293], ["O", 0.0189, 0.208, 0.9572], ["Al", 0.3401, 0.469, 0.637], ["O", 0.173, 0.7901, 0.8915], ["Al", 0.8036, 0.6157, 0.5075], ["O", 0.9386, 0.6737, 0.5316], ["O", 0.4847, 0.9456, 0.8387], ["Nd", 0.1581, 0.5072, 0.7391], ["O", 0.7466, 0.158, 0.7305], ["O", 0.7467, 0.6902, 0.4643], ["O", 0.1329, 0.5227, 0.9588], ["O", 0.7113, 0.973, 0.9518], ["Nd", 0.3731, 0.9204, 0.5235], ["Nd", 0.4663, 0.737, 0.7009], ["O", 0.251, 0.0295, 0.7705], ["O", 0.5189, 0.3518, 0.9094], ["O", 0.1568, 0.6907, 0.8089], ["O", 0.5594, 0.5812, 0.7452], ["O", 0.3775, 0.5397, 0.5881], ["O", 0.6171, 0.7395, 0.804], ["O", 0.2033, 0.6971, 0.717], ["O", 0.7444, 0.5454, 0.9528], ["O", 0.7636, 0.2623, 0.9016], ["O", 0.7949, 0.1591, 0.5576], ["Al", 0.1825, 0.6859, 0.6614], ["Al", 0.9351, 0.002, 0.8594], ["O", 0.0239, 0.022, 0.4688], ["O", 0.5553, 0.3318, 0.7538], ["Al", 0.7364, 0.1315, 0.6717], ["O", 0.9053, 0.8729, 0.8881], ["O", 0.5328, 0.1039, 0.8997], ["Al", 0.9297, 0.2389, 0.5688], ["O", 0.0356, 0.9143, 0.5826], ["Nd", 0.6638, 0.8571, 0.574], ["Al", 0.0184, 0.7607, 0.9002], ["Nd", 0.7632, 0.8553, 0.7714], ["O", 0.0403, 0.9936, 0.8171], ["Al", 0.2434, 0.9897, 0.6631], ["Nd", 0.8692, 0.3673, 0.7577], ["O", 0.0057, 0.3981, 0.7074], ["Al", 0.9996, 0.6375, 0.8129], ["O", 0.9916, 0.2261, 0.788], ["Al", 0.3728, 0.328, 0.9333], ["O", 0.28, 0.0329, 0.6111], ["O", 0.964, 0.6389, 0.8666], ["O", 0.9334, 0.7489, 0.7797], ["O", 0.2388, 0.7677, 0.5555], ["Al", 0.617, 0.2215, 0.9248], ["Al", 0.4822, 0.455, 0.7246], ["Nd", 0.1925, 0.1631, 0.8203], ["Al", 0.8909, 0.3635, 0.4906], ["O", 0.3983, 0.2304, 0.9733], ["O", 0.9141, 0.9075, 0.6654], ["Al", 0.7575, 0.8613, 0.6642], ["O", 0.758, 0.7487, 0.6259], ["O", 0.2373, 0.0743, 0.8806], ["Nd", 0.5761, 0.1222, 0.8329], ["Al", 0.3494, 0.7009, 0.5876], ["O", 0.6751, 0.8193, 0.7086], ["Al", 0.4718, 0.8035, 0.815], ["O", 0.313, 0.3101, 0.6323], ["O", 0.9504, 0.9932, 0.7396], ["O", 0.0092, 0.4948, 0.7892], ["O", 0.4541, 0.5049, 0.675], ["O", 0.8819, 0.8678, 0.4376], ["O", 0.1179, 0.6409, 0.4396], ["Al", 0.3897, 0.9865, 0.7482], ["Nd", 0.1267, 0.8539, 0.7613], ["O", 0.1847, 0.0429, 0.5288], ["Nd", 0.5435, 0.5101, 0.5419], ["O", 0.5239, 0.5156, 0.4735], ["O", 0.783, 0.2735, 0.4645], ["Al", 0.1005, 0.1439, 0.4944], ["O", 0.3738, 0.89, 0.9821], ["O", 0.8598, 0.8653, 0.9981], ["O", 0.6895, 0.9958, 0.6438], ["O", 0.238, 0.5307, 0.8776], ["O", 0.5057, 0.4923, 0.8261], ["O", 0.4807, 0.7695, 0.5652], ["Nd", 0.8024, 0.4894, 0.878], ["Al", 0.2335, 0.68, 0.8573], ["Nd", 0.3771, 0.9447, 0.9045], ["O", 0.361, 0.4726, 0.9589], ["O", 0.5321, 0.0307, 0.5592], ["O", 0.205, 0.2138, 0.4626], ["O", 0.0356, 0.6806, 0.6309], ["O", 0.3889, 0.7279, 0.8546], ["O", 0.5371, 0.3044, 0.5602], ["Al", 0.0188, 0.8401, 0.6301], ["O", 0.666, 0.6452, 0.8818], ["Al", 0.6179, 0.5764, 0.7976], ["O", 0.8759, 0.3684, 0.9855], ["Nd", 0.4633, 0.1754, 0.6124], ["Nd", 0.4804, 0.5709, 0.8997], ["Al", 0.1372, 0.4462, 0.9101], ["Nd", 0.079, 0.8162, 0.5145], ["Al", 0.1409, 0.0403, 0.5816], ["O", 0.129, 0.0964, 0.6799], ["O", 0.3976, 0.2408, 0.8213], ["O", 0.3755, 0.3664, 0.4372], ["O", 0.7028, 0.6549, 0.5497], ["Al", 0.9769, 0.047, 0.6878], ["O", 0.3346, 0.7218, 0.6416], ["O", 0.7552, 0.4952, 0.8058], ["O", 0.2164, 0.0441, 0.959], ["Al", 0.1482, 0.1439, 0.9221], ["O", 0.9993, 0.1289, 0.887], ["O", 0.258, 0.8131, 0.4685], ["O", 0.9942, 0.2575, 0.5153], ["Al", 0.9348, 0.0801, 0.7847], ["O", 0.3467, 0.4279, 0.756], ["O", 0.5221, 0.7381, 0.9502], ["O", 0.9894, 0.3891, 0.8965], ["O", 0.628, 0.1349, 0.4349], ["Al", 0.9217, 0.2508, 0.9135], ["O", 0.7988, 0.4571, 0.523]]}, "definitions": "The barrier for holes is the channel's valence edge less the insulator's, and that for electrons is the insulator's conduction edge less the channel's. By our own rule, the glass's valence edge passes over one filled level for every 20 anions, which in oxides usually puts it 0.2 to 0.7 eV under the highest, and with nitrogen can put it further. Its conduction edge passes over up to as many empty levels that are spread over fewer than ten atoms.", "run_times": ["r²SCAN and HSE06 on the channel's crystal in our DFT code (8 atoms): 26 s on 16 vCPUs (Intel Xeon).", "melt, quench and vibrations of the glass with PET-MAD, 6 runs (110 atoms): 1,708 to 1,842 s each on 4 vCPUs (Intel Xeon).", "r²SCAN relaxation of the glass in our DFT code, 6 runs (110 atoms): 166 to 825 s each on 16 vCPUs (AMD EPYC, Intel Xeon).", "levels of the glass in our DFT code, once with HSE06 and twice with dielectric-dependent PBE0, 6 runs (110 atoms): 182 to 276 s each on 16 vCPUs (AMD EPYC).", "melt and quench of the insulator on the channel with PET-MAD, 10 runs (224 atoms): 837 to 1,751 s each on 16 vCPUs (AMD EPYC).", "r²SCAN relaxation of the stack in our DFT code, 10 runs (224 atoms): 132 to 279 s each on 16 vCPUs (AMD EPYC, Intel Xeon)."]}